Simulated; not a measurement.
{"formula": "C26H24Cd2N6O14", "space_group": "P-1", "property": "one free layer's structure and bands, and the energy to peel it off the crystal", "method": {"name": "r²SCAN+rVV10, with HSE06 for the gap that is marked so", "program": "dft", "known_error": "In our tests its exfoliation energies lay within the wide scatter of measurements for three crystals and 35% under the one measurement for a fourth, the gaps of 11 monolayers were on average a fifth narrower than tunnelling spectra give on a substrate (which itself narrows them), and the ionisation energies of three dichalcogenides were within 0.15 eV of the usual values on a substrate, so that with the narrow gaps their affinities came out 0.4 to 0.6 eV too large, while wide-gap BN's ionisation energy was 1.5 eV too small. Those tests were all without HSE06."}, "notes": ["The layers touch through hydrogen atoms and may be held by hydrogen bonds, which hold none of the crystals in our tests.", "The layer's values leave out spin–orbit coupling.", "The shortest contact between the crystal's layers is H–O.", "The layer was relaxed with about 14 Å of vacuum between its images, keeping its symmetry, and wasn't tested for distortions or unstable vibrations. Its cell is converged to about 0.3% by its stress, with any steps made between relaxations in fixed cells.", "The space group and the ground state are the bulk crystal's, as are the sizes of the errors in the later notes, though their warnings about the method hold for the layer too.", "The remaining notes are on the crystal's structure and ground state.", "The gap in r²SCAN+rVV10 is typically 20 to 30% too narrow, by our tests."], "caution": "Some of these results are doubtful; see the notes after them.", "values": {"exfoliation_energy_meV_per_Å2": null, "exfoliation_energy_without_relaxing_the_layer_meV_per_Å2": 23.6, "layer_band_gap_eV": null, "layer_spacing_in_the_crystal_Å": 6.34, "shortest_contact_between_layers_Å": 1.72}, "structure": {"free_layer": {"layer_group_in_its_standard_setting": "p-1", "cell": {"a": 9.542, "b": 12.634, "gamma": 95.14}, "columns": ["element", "x", "y", "height_Å"], "atoms": [["N", 0.5243, 0.8316, -1.615], ["N", 0.6289, 0.6841, -1.552], ["N", 0.0398, 0.0443, -1.46], ["N", 0.9602, 0.9557, 1.46], ["N", 0.3711, 0.3159, 1.552], ["N", 0.4757, 0.1684, 1.615], ["H", 0.7499, 0.4297, -3.506], ["H", 0.5977, 0.3838, -3.083], ["H", 0.6947, 0.9339, -2.437], ["H", 0.8271, 0.7483, -2.356], ["H", 0.4222, 0.9617, -2.218], ["H", 0.2925, 0.15, -1.773], ["H", 0.3152, 0.8588, -1.445], ["H", 0.1552, 0.4613, -1.27], ["H", 0.8586, 0.188, -0.907], ["H", 0.4158, 0.6888, -0.86], ["H", 0.5684, 0.0976, -0.747], ["H", 0.6601, 0.9949, -0.078], ["H", 0.3399, 0.0051, 0.078], ["H", 0.4316, 0.9024, 0.747], ["H", 0.5842, 0.3112, 0.86], ["H", 0.1414, 0.812, 0.907], ["H", 0.8448, 0.5387, 1.27], ["H", 0.6848, 0.1412, 1.445], ["H", 0.7075, 0.85, 1.773], ["H", 0.5778, 0.0383, 2.218], ["H", 0.1729, 0.2517, 2.356], ["H", 0.3053, 0.0661, 2.437], ["H", 0.4023, 0.6162, 3.083], ["H", 0.2501, 0.5703, 3.506], ["Cd", 0.6559, 0.5152, -1.103], ["Cd", 0.3441, 0.4848, 1.103], ["C", 0.6578, 0.8552, -2.112], ["C", 0.7218, 0.7629, -2.066], ["C", 0.3907, 0.3557, -1.659], ["C", 0.2105, 0.2009, -1.549], ["C", 0.2412, 0.3104, -1.473], ["C", 0.417, 0.905, -1.392], ["C", 0.0729, 0.1592, -1.344], ["C", 0.5109, 0.7279, -1.286], ["C", 0.1335, 0.3758, -1.26], ["C", 0.9648, 0.2227, -1.072], ["C", 0.9955, 0.3322, -1.06], ["C", 0.8793, 0.4034, -0.915], ["C", 0.4334, 0.9621, -0.051], ["C", 0.5666, 0.0379, 0.051], ["C", 0.1207, 0.5966, 0.915], ["C", 0.0045, 0.6678, 1.06], ["C", 0.0352, 0.7773, 1.072], ["C", 0.8665, 0.6242, 1.26], ["C", 0.4891, 0.2721, 1.286], ["C", 0.9271, 0.8408, 1.344], ["C", 0.583, 0.095, 1.392], ["C", 0.7588, 0.6896, 1.473], ["C", 0.7895, 0.7991, 1.549], ["C", 0.6093, 0.6443, 1.659], ["C", 0.2782, 0.2371, 2.066], ["C", 0.3422, 0.1448, 2.112], ["O", 0.6572, 0.4497, -3.309], ["O", 0.4708, 0.3043, -2.321], ["O", 0.1355, 0.9896, -1.731], ["O", 0.8994, 0.497, -1.355], ["O", 0.9173, 0.0085, -1.29], ["O", 0.4247, 0.4462, -1.099], ["O", 0.7632, 0.3654, -0.423], ["O", 0.2368, 0.6346, 0.423], ["O", 0.5753, 0.5538, 1.099], ["O", 0.0827, 0.9916, 1.29], ["O", 0.1006, 0.503, 1.355], ["O", 0.8645, 0.0104, 1.731], ["O", 0.5292, 0.6957, 2.321], ["O", 0.3428, 0.5503, 3.309]], "relaxed_in": "r²SCAN+rVV10"}, "bulk_crystal": {"cell": {"a": 8.387, "b": 9.712, "c": 10.423, "alpha": 94.1, "beta": 103.42, "gamma": 112.46}, "sites": [["N", "2i", 0.0488, 0.0719, 0.2498], ["N", "2i", 0.1863, 0.017, 0.9267], ["N", "2i", 0.1725, 0.4759, 0.8483], ["H", "2i", 0.1011, 0.8385, 0.0383], ["H", "2i", 0.1716, 0.1401, 0.7656], ["H", "2i", 0.1811, 0.6869, 0.2454], ["H", "2i", 0.1954, 0.2764, 0.1856], ["H", "2i", 0.2565, 0.7049, 0.715], ["H", "2i", 0.2761, 0.4236, 0.5431], ["H", "2i", 0.354, 0.1071, 0.119], ["H", "2i", 0.3823, 0.2334, 1.0035], ["H", "2i", 0.3628, 0.8367, 0.9422], ["H", "2i", 0.421, 0.911, 0.3437], ["H", "2i", 0.4815, 0.9064, 0.1124], ["H", "2i", 0.4685, 0.9208, 0.6411], ["Cd", "2i", 0.2341, 0.0799, 0.4442], ["C", "2i", 0.0046, 0.3402, 0.4169], ["C", "2i", 0.0472, 0.5068, 0.7432], ["C", "2i", 0.0594, 0.7985, 0.5227], ["C", "2i", 0.0711, 0.8811, 0.9473], ["C", "2i", 0.0749, 0.1733, 0.163], ["C", "2i", 0.1103, 0.0413, 0.8073], ["C", "2i", 0.1145, 0.6317, 0.6837], ["C", "2i", 0.1335, 0.5914, 0.2949], ["C", "2i", 0.1847, 0.4414, 0.4608], ["C", "2i", 0.2496, 0.5671, 0.4007], ["C", "2i", 0.3611, 0.118, 0.0168], ["C", "2i", 0.4406, 0.6797, 0.4556], ["C", "2i", 0.4889, 0.9204, 0.0103], ["O", "2i", 0.0555, 0.1659, 0.5516], ["O", "2i", 0.1096, 0.3723, 0.9076], ["O", "2i", 0.2267, 0.8772, 0.5492], ["O", "2i", 0.3332, 0.5542, 0.8707], ["O", "2i", 0.4073, 0.0048, 0.3269], ["O", "2i", 0.4704, 0.3233, 0.4313], ["O", "2i", 0.5041, 0.7788, 0.3855]], "relaxed_in": "r²SCAN+rVV10", "starting_structure": "a measured one from the Crystallography Open Database"}}, "ground_state": {"method": "r²SCAN+rVV10", "program": "dft", "energy_above_hull_meV_per_atom": 271, "magnetic_order": "none"}, "notes_on_the_results": {"notes": ["As the free layer relaxes it breaks or forms bonds (Cd–O goes from 2.31 to 3.29 Å), so it's no longer the crystal's layer. So the relaxed layer's figures are unreliable, and none is given as a value. Its structure is given as its runs left it.", "The layer changes its shape when it's freed, with atoms moving by up to 1.4 Å.", "Where the edges lie is less sure than the gap, since other valleys may come close.", "In HSE06, by the DFT code, at the same positions and without spin–orbit coupling, the layer's gap is 3.37 eV, direct or nearly so. The crystal's gap in HSE06 is 3.13 eV."]}, "run_times": {"this_property": ["r²SCAN+rVV10 single point, 14 runs (72 atoms): from 14 s to 72 s (both of those: 30 k-points) on 16 vCPUs, summing to 7.9 min.", "r²SCAN+rVV10 relaxation in a fixed cell, 13 runs (72 atoms): from 44 s (6 k-points, cell with vacuum, 9 steps) to 6.0 min (6 k-points, cell with vacuum, 24 steps) on 16 vCPUs, summing to 28 min.", "r²SCAN+rVV10 single point with band energies, 2 runs (72 atoms, 6 k-points, cell with vacuum): 47 s (bands at 31 k-points) and 2.5 min (bands at 46 k-points) on 16 vCPUs.", "HSE06 single point with band energies, 2 runs (72 atoms): 41 s (12 k-points, bands at 2 k-points) and 2.7 min (4 k-points, bands at 1 k-point, cell with vacuum) on 32 vCPUs (Intel Xeon).", "Together these used 12 vCPU-hours."]}}